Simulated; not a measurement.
{"formula": "FeAs", "space_group": "P6_3/mmc", "property": "magnetic ground state among collinear orders", "method": {"name": "r²SCAN", "program": "dft", "known_error": "On metals of V to Ni other than oxides and halides in our tests, it told rightly whether a magnet has a net moment or is an antiferromagnet in 82 of 96, made strong magnets' net moments 14% too large on average, and gave moments to 13 of 22 that have no magnetic order. Its competing phases and elements may have used any of our builds. Put on one zero, their energies agreed within 0.13 meV per atom in nine of ten, but about one magnetic run in fifty ended in another state."}, "notes": ["The moments are spins alone, and a site's is that within a sphere whose radius is about 0.4 of its atom's shortest bond.", "r²SCAN puts the magnetic metals Cr, Fe and Co too low in energy beside many of their compounds, so one that has been made can seem unstable, most of all where that element is among its competing phases.", "Plain r²SCAN's moments in the antiferromagnetic metals that we tested were about right where the measured ones are large, but 1 to 2 μB too high where those are about 2 μB or less. Plain r²SCAN also gives moments, small or large, to many metals that have no magnetic order."], "caution": "Some of these results are doubtful; see the notes after them.", "values": {"magnetic_order": "antiferromagnetic", "kind_of_order_is_decided_in_this_method": true, "net_moment_μB_per_formula_unit": 0.0, "site_moments_μB": {"Fe": [2.49, -2.49]}, "list_of_orders_from_another_structure_or_filling": [{"order": "the ground state's order (spins opposed in none of the Fe–Fe pairs at 2.53 Å, 2/3 at 3.76 Å and 1/3 at 6.50 Å)", "energy_meV_per_magnetic_atom": -114}, {"order": "spins opposed in none of the Fe–Fe pairs at 2.53 Å, 2/3 at 3.76 Å and 2/3 at 6.50 Å", "energy_meV_per_magnetic_atom": -101}, {"order": "spins opposed in half of the Fe–Fe pairs at 2.53 Å, 2/3 at 3.76 Å and 2/3 at 6.50 Å", "energy_meV_per_magnetic_atom": -33}, {"order": "parallel spins", "energy_meV_per_magnetic_atom": 0}, {"order": "spins opposed in all of the Fe–Fe pairs at 2.53 Å, 2/3 at 3.76 Å and 2/3 at 6.50 Å", "energy_meV_per_magnetic_atom": 41}]}, "structure": {"cell": {"a": 3.715, "c": 5.043}, "sites": [["Fe", "2a", 0, 0, 0], ["As", "2c", "1/3", "2/3", 0.25]], "relaxed_in": "r²SCAN", "starting_structure": "a calculated one from the Open Quantum Materials Database"}, "ground_state": {"method": "r²SCAN", "program": "dft", "energy_above_hull_meV_per_atom": 48}, "notes_on_the_results": {"notes": ["By their coarse meshes of k-points, the list's energies can be several meV off.", "The runs in the list of orders had another structure, spin state or filling of the orbitals than the ground state, so their energies don't measure the coupling of its spins.", "Another structure of this formula, a measured one (COD 9007667) in space group Pnma, lies 48 meV per atom below the crystal.", "Spins are parallel out to 2.52 Å, and opposed in 2/3 of the Fe–Fe pairs at 3.72 Å and in 2/3 at 4.49 Å. The spins form (110) layers 1.9 Å apart, two up and two down.", "This is the lowest state found from nine collinear starts. The list's distances and energies, per Fe, are from rougher runs with fewer k-points, on the structure to which parallel spins first relaxed. With the two compared states relaxed and with the full k-points, this state lies 69 meV per Fe below parallel spins. The list leaves out further states, from +69 up.", "Parallel spins gain 59 meV per Fe by a distortion that changes the crystal's symmetry, to which an opposed order led, and the comparison allows for that.", "In its magnetic order, a distortion strains the crystal by up to 1.7% and shifts atoms by up to 0.05 Å, which is averaged out in the structure that is given."]}}